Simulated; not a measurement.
{"material": "P-3m1 Mg(OH)₂(0001) on Fm-3m HfN(100)", "what": "A dielectric film's permittivity, and the inverse capacitance of its ideal interface, calculated in r²SCAN+rVV10", "check_against_measurements": "The interface capacitance from this method failed its check against measurements, so it is only an ideal, abrupt interface's and shouldn't be taken for a real device's. On six measured capacitors it did worse than guessing, being about 60 m²/F too low for two of amorphous Al₂O₃, for which sapphire stood in, and from 7 too low to 9 too high for the others. The permittivities were far better than guessing, but also missed the bars that were set beforehand: the static one through a few crystals with soft modes, and the electronic one narrowly.", "cell": {"method": "Both lattices are from r²SCAN+rVV10 in VASP, and the electrode is strained to fit the film. This is the pair's smallest fit, whose faces needn't be those that would grow. The learned potential PET-MAD, with D3's dispersion, relaxed 32 placings and chose the endings and how the two lie. r²SCAN+rVV10 in our DFT code then relaxed the stack to 0.01 eV/Å, within any symmetry that it nearly had, and with the electrode's last 3 Å held where that potential left it. The DFT runs have no spin. It wasn't searched for unstable modes, and nothing tests whether the two would react.", "film": {"bulk_lattice_lengths_A": [3.12, 3.12, 4.574], "atoms": 150, "thickness_between_outer_atoms_A": 22.4, "plane_at_the_interface_before_relaxing": "6 H"}, "electrode": {"bulk_lattice_lengths_A": [4.514, 4.514, 4.514], "atoms": 50, "thickness_between_outer_atoms_A": 9.3, "plane_at_the_interface_before_relaxing": "5 Hf and 5 N", "strain_in_the_plane": "+1.6% and −2.3%"}, "shortest_distance_across": "1.81 Å, from the electrode's N to the film's H"}, "with_frozen_ions": {"method": "r²SCAN+rVV10, with electrons and then holes drawn in by a charged sheet over the film. The ions are frozen.", "program": "our DFT code", "no_value": "The gate changed the filling of the film's own levels by more than our limit, which is 2% of the added carriers, with both electrons and holes. That says nothing of a real stack's leakage, since this functional's gaps are too narrow and the levels may belong to the film's cut faces."}, "bulk_crystal": {"method": "The dielectric response of the film's bulk crystal in r²SCAN+rVV10, along the film's normal, at 0 K and in a fixed cell", "program": "our DFT code", "known_error": "Against measurements, the electronic value was 5% too high on average (41 crystals). The static one was a median of 5% off (43), but up to 60% too high where a mode is soft, and over three times too high in rutile.", "pressure_at_this_lattice_GPa": 1.1, "static_permittivity": 4.1, "electronic_permittivity": 2.56}, "structure": {"about": "As relaxed above. The first 150 atoms are the film's.", "cell_in_the_plane_A": [[3.12, 0.0], [0.0, 16.211]], "symbols": "H O Mg O H H O Mg O H H O Mg O H H O Mg O H H O Mg O H H O Mg O H H O Mg O H H O Mg O H H O Mg O H H O Mg O H H O Mg O H H O Mg O H H O Mg O H H O Mg O H H O Mg O H H O Mg O H H O Mg O H H O Mg O H H O Mg O H H O Mg O H H O Mg O H H O Mg O H H O Mg O H H O Mg O H H O Mg O H H O Mg O H H O Mg O H H O Mg O H H O Mg O H H O Mg O H Hf N Hf N Hf N Hf N Hf N Hf N Hf N Hf N Hf N Hf N Hf N Hf N Hf N Hf N Hf N Hf N Hf N Hf N Hf N Hf N Hf N Hf N Hf N Hf N Hf N", "positions_A": "1.53 1.02 39.29; 1.53 1.02 38.33; -0.03 16.33 37.31; -0.03 1.92 36.26; -0.03 1.92 35.30; 1.53 1.02 34.68; 1.53 1.02 33.72; -0.03 0.12 32.68; -0.03 1.92 31.63; -0.03 1.92 30.67; 1.52 1.03 30.06; 1.52 1.03 29.09; -0.04 0.13 28.06; -0.04 1.93 27.01; -0.04 1.92 26.05; 1.52 1.04 25.43; 1.52 1.04 24.46; -0.04 0.13 23.44; -0.04 1.93 22.37; -0.03 1.87 21.41; 1.52 1.06 20.75; 1.52 1.07 19.79; -0.04 16.31 18.78; 0.05 1.89 17.63; 2.77 2.35 16.84; -0.03 3.73 39.29; -0.03 3.73 38.33; 1.53 2.82 37.31; 1.53 4.63 36.26; 1.53 4.62 35.30; 3.09 3.73 34.68; 3.09 3.73 33.71; 1.53 2.82 32.68; 1.53 4.63 31.63; 1.52 4.62 30.67; 3.08 3.73 30.05; 3.08 3.73 29.09; 1.52 2.83 28.06; 1.52 4.63 27.01; 1.52 4.62 26.05; 3.08 3.72 25.41; 3.08 3.72 24.45; 1.52 2.83 23.41; 1.52 4.63 22.37; 1.50 4.62 21.41; 3.05 3.65 20.71; 3.07 3.74 19.75; 1.52 2.82 18.71; 1.33 4.65 17.61; 1.86 5.20 17.00; 1.53 6.42 39.29; 1.53 6.43 38.33; -0.03 5.53 37.31; -0.03 7.33 36.26; -0.03 7.33 35.30; 1.53 6.43 34.68; 1.53 6.43 33.71; -0.03 5.53 32.68; -0.03 7.33 31.63; -0.03 7.33 30.67; 1.53 6.42 30.05; 1.52 6.43 29.09; -0.04 5.53 28.05; -0.04 7.33 27.01; -0.03 7.33 26.05; 1.53 6.41 25.43; 1.52 6.42 24.47; -0.04 5.53 23.42; -0.03 7.33 22.40; -0.03 7.39 21.44; 1.54 6.45 20.85; 1.54 6.43 19.88; -0.01 5.57 18.90; 3.08 7.32 17.76; 2.72 6.94 16.94; -0.03 9.13 39.29; -0.03 9.13 38.33; 1.53 8.23 37.31; 1.53 10.03 36.26; 1.53 10.03 35.30; -0.03 9.13 34.68; -0.03 9.13 33.72; 1.53 8.23 32.68; 1.53 10.03 31.64; 1.53 10.03 30.68; -0.03 9.13 30.06; -0.03 9.13 29.10; 1.52 8.23 28.06; 1.52 10.03 27.02; 1.53 10.04 26.06; -0.03 9.13 25.45; -0.03 9.13 24.49; 1.53 8.23 23.45; 1.52 10.03 22.41; 1.54 10.06 21.45; -0.01 9.15 20.83; -0.03 9.11 19.87; 1.52 8.26 18.83; 1.52 10.05 17.78; 1.88 9.75 16.93; 1.53 11.83 39.29; 1.53 11.83 38.33; -0.03 10.93 37.31; -0.03 12.73 36.26; -0.03 12.73 35.30; 1.53 11.83 34.68; 1.53 11.83 33.72; -0.03 10.93 32.68; -0.03 12.73 31.64; -0.04 12.73 30.68; 1.52 11.83 30.06; 1.52 11.83 29.10; -0.04 10.93 28.07; -0.04 12.73 27.02; -0.04 12.74 26.06; 1.52 11.84 25.46; 1.52 11.84 24.50; -0.04 10.94 23.46; -0.04 12.73 22.42; 3.06 12.74 21.46; 1.48 11.83 20.88; 1.51 11.81 19.92; -0.04 10.95 18.85; 3.09 12.73 17.87; 2.79 12.67 16.94; -0.03 14.53 39.29; -0.03 14.53 38.33; 1.53 13.63 37.31; 1.53 15.43 36.26; 1.53 15.43 35.30; -0.03 14.53 34.68; -0.03 14.53 33.72; 1.53 13.63 32.68; 1.53 15.43 31.64; 1.53 15.43 30.68; -0.03 14.54 30.06; -0.04 14.54 29.10; 1.52 13.63 28.06; 1.52 15.44 27.02; 1.53 15.44 26.06; -0.03 14.55 25.45; -0.04 14.54 24.49; 1.52 13.64 23.45; 1.52 15.44 22.40; 1.55 15.42 21.44; 0.00 14.57 20.87; -0.03 14.56 19.91; 1.52 13.63 18.86; 1.49 15.39 17.80; 1.82 15.58 16.90; 0.76 14.21 6.20; 2.32 12.58 6.00; 2.32 12.58 8.36; 0.76 14.21 8.35; 0.76 14.21 10.60; 2.32 12.58 10.61; 2.32 12.58 12.87; 0.76 14.21 12.84; 0.75 14.20 15.01; 2.31 12.58 15.17; 0.76 10.96 6.20; 2.32 9.34 6.00; 2.32 9.34 8.36; 0.76 10.96 8.35; 0.76 10.96 10.60; 2.32 9.34 10.62; 2.32 9.34 12.87; 0.76 10.96 12.84; 0.77 10.96 15.01; 2.32 9.34 15.17; 0.76 7.72 6.20; 2.32 6.10 6.00; 2.32 6.10 8.36; 0.76 7.72 8.35; 0.76 7.72 10.60; 2.32 6.10 10.64; 2.32 6.09 12.91; 0.76 7.72 12.84; 0.75 7.74 15.02; 2.32 6.10 15.26; 0.76 4.48 6.20; 2.32 2.86 6.00; 2.32 2.86 8.36; 0.76 4.48 8.35; 0.76 4.48 10.60; 2.32 2.86 10.62; 2.32 2.86 12.88; 0.76 4.47 12.86; 0.76 4.47 15.07; 2.31 2.85 15.17; 0.76 1.24 6.20; 2.32 15.83 6.00; 2.32 15.83 8.36; 0.76 1.24 8.35; 0.76 1.24 10.60; 2.32 15.83 10.62; 2.31 15.83 12.87; 0.76 1.24 12.85; 0.75 1.23 15.04; 2.32 15.82 15.17"}, "run_times": ["structure search with the learned potential PET-MAD and D3 (200 atoms): 439 s on 16 vCPUs (AMD EPYC).", "r²SCAN+rVV10 relaxation of the stack in our DFT code (200 atoms): 486 s on 32 vCPUs (AMD EPYC).", "r²SCAN+rVV10 gating of the stack in our DFT code, with no result, 2 runs: 639 to 910 s each on 32 vCPUs (AMD EPYC).", "r²SCAN+rVV10 dielectric response of the bulk crystal in our DFT code (5 atoms): 28 s on 16 vCPUs (AMD EPYC)."]}